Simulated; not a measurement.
{"step": "Ti(N(CH3)2)2(Cp)* → Ti(N(CH3)2)2* + (Cp)*", "abbreviations": {"Cp": "cyclopentadienyl, C5H5"}, "face": "γ-TiAl(110)", "about": "Part of a network of reactions for the thermal atomic layer deposition of TiAl on itself. The slab was cut from the crystal at rev-vdW-DF2's lattice (a = 2.808, c = 4.064 Å), and is 8.4 Å thick, with its lowest 57% of atoms held and Al outermost. Its indices are those of the usual four-atom cell, whose a is √2 times that one. In rev-vdW-DF2 it had the lowest surface energy, by only 1 to 3%, of 8 endings of 5 low-index faces that aren't polar, each in its smallest cell, at chemical potentials midway between those of the film's equilibria with its two neighbouring solids. In rev-vdW-DF2's tests of this slab with Cl, CO and an adatom, a finer k-mesh than the energies' moved an energy of adsorption by up to 0.02 eV (1.3%), a wider cell (where the site was the same) by 0.02 eV (1.4%), and more held layers by 0.09 eV (6.0%), where the percentages are of those energies' mean size. The film is taken to be this form of the crystal, though it may grow in another, or be amorphous. The clean slab has no moment in rev-vdW-DF2, but r²SCAN+rVV10 has a magnetic state that is 5 meV an atom lower, which isn't used.", "method": "Plane-wave PAW DFT in our DFT code. rev-vdW-DF2 made the structures and vibrations, from starts that learned potentials proposed, and r²SCAN+rVV10, optB88-vdW and RPBE are single points on those structures. optB88-vdW is close kin to rev-vdW-DF2, so their agreement shows little, and RPBE has no dispersion, so it binds large fragments too weakly. A star marks what is adsorbed. Each fragment is alone in its cell on a clean face, where a film that grows is crowded and rough. Energies are electronic, with no zero-point energy unless they say so. The slab is Al64Ti48, with its lowest 64 atoms held, in a cell of 1.83 nm² by 27.5 Å, with a dipole correction. Its k-mesh is 2×2 shifted for structures and 2×2 shifted for energies, which are extrapolated from a Gaussian smearing of 0.2 eV. Each energy had a search for lower electronic states. rev-vdW-DF2's also tested for a magnet, and the other methods have spin only where it found one. Wavenumbers are with the slab held still, so by the reduced mass the stretch of a bond to one of its atoms is too low, by up to about half where that atom is much the lighter. Reactants and products are each at their lowest found, and apart, from runs that aren't among those timed here. Atoms count as bonded within 1.22 times the sum of their covalent radii plus 0.1 Å, and hollows of different stacking aren't told apart.", "search": "The learned potential PET-MAD began 32 scans, and refined the lowest, which it also tried at 24 other places. Another learned potential climbed from 32 copies of the lowest tops. DFT tried 2 of the lowest paths, and a lower one may exist. Moves between sites and conformers are taken to be faster than the step. One calculator jumped between all these structures, which is the likely cause of any warning on its trajectory's energy.", "known_errors": ["Against 15 barriers of small molecules on Ru, Rh, Ir and NiAl, derived from measurements (three are those of functionals that match molecular beams, one of them RPBE), the mean absolute error was 0.41 eV (46% of the mean size) in rev-vdW-DF2, 0.50 (55%) in r²SCAN+rVV10, 0.35 (39%) in optB88-vdW and 0.16 (18%) in RPBE. On average rev-vdW-DF2 put the 7 from the gas 0.56 eV (77%) too low, the 5 splittings on the surface 0.29 eV (31%) too low and the 3 recombinations 0.28 eV (22%) too high. In rev-vdW-DF2, 29 differences between them of over 0.2 eV (0.87 on average) were 58% off, and 86% had the right sign. So rev-vdW-DF2 missed our pass mark (0.2 eV and 25%, with differences under 50% off and 85% right in sign). RPBE met it. Trends between faces are barely tested. No measured case had a halogen, a precursor or a large ligand, or was on Mo or a silicide.", "In all 26 whole reactions that were checked against tabulated enthalpies (of metal halides, carbonyls and RuO₄), all four methods put the way from the gaseous precursor to the film too far uphill, by a mean 1.6 to 1.9 eV a molecule (47% to 57% of the mean size). Their spread doesn't show this error, and how it's shared among the steps is unknown.", "A random 162 steps were searched again on PET-MAD alone, about three times as hard and from another seed. In rev-vdW-DF2 its top was over 0.1 eV lower (about 14% of a typical barrier) in 24, and that much higher in 11. Only 10 of the lower ones were converged saddles that lead to the products, and those were at most 0.5 eV lower.", "As a test of the program alone, VASP made r²SCAN+rVV10 single points on the same structures for 1099 steps of smaller fragments without spin. Its barriers differed from our DFT code's by a mean 0.004 eV (0.6% of their mean size), and by at most 0.03."], "outcome": "The top is a saddle that was converged on DFT's forces, with a negative curvature along its mode. DFT relaxations from its two sides gave the structures before and after it. Those could stop at 0.05 eV/Å, so either may be a shelf and no true minimum. It's the highest point of a path of several stages, not all of which DFT followed.", "top_above_the_reactants_eV": {"rev-vdW-DF2": 1.42, "r²SCAN+rVV10": 1.55, "optB88-vdW": 1.42, "RPBE": 1.22, "range": "0.33 eV, 24% of their mean size (0.13 eV without RPBE)"}, "reaction_energy_eV": {"rev-vdW-DF2": 0.62, "r²SCAN+rVV10": 0.72, "optB88-vdW": 0.64, "RPBE": 0.26, "range": "0.46 eV, 82% of their mean size (0.10 eV without RPBE)", "signs": "agree"}, "rates": {"about": "By transition-state theory, at kT/h over the highest in free energy of the top and the two sides, with no tunnelling, diffusion or count of equivalent paths. Where two fragments meet, a constant is per site, and is to be multiplied by both coverages. The adsorbate's atoms vibrate harmonically on a rigid slab, with imaginary modes and those under 50 cm⁻¹ raised to that, which understates the entropy of what is loosely bound.", "°C": [200, 300, 400], "forward": {"rev-vdW-DF2_zero_point_change_to_the_top_eV": -0.13, "rev-vdW-DF2_prefactor_over_the_top_at_300_°C_per_s": "2.0e+14", "log10_rate_constant_per_s": {"rev-vdW-DF2": [0.5, 3.0, 4.8], "r²SCAN+rVV10": [-0.9, 1.9, 3.8], "optB88-vdW": [0.4, 2.9, 4.7], "RPBE": [2.6, 4.8, 6.3], "range": [3.5, 2.9, 2.5], "range_without_RPBE": [1.4, 1.1, 1.0]}}, "backward": {"rev-vdW-DF2_zero_point_change_to_the_top_eV": 0.01, "rev-vdW-DF2_prefactor_over_the_top_at_300_°C_per_s": "1.9e+12", "log10_rate_constant_per_s": {"rev-vdW-DF2": [3.7, 5.2, 6.3], "r²SCAN+rVV10": [3.4, 4.9, 6.0], "optB88-vdW": [3.8, 5.3, 6.3], "RPBE": [1.9, 3.7, 5.0], "range": [1.9, 1.6, 1.3], "range_without_RPBE": [0.4, 0.4, 0.3]}}}, "in_rev-vdW-DF2": {"apart": {"Ti(N(CH3)2)2(Cp)*": "Ti to 4 Al and 1 Ti; N to 1 Al (×2)", "Ti(N(CH3)2)2*": "Ti to 4 Al and 1 Ti; N to 1 Al (×2)", "(Cp)*": "C to 1 Al (×2)"}, "along_the_path": {"before": {"eV_against_the_top_on_the_structures_mesh": -0.44, "parting_Ti1–C26_Å": 2.28, "bonded": "Ti to 4 Al and 1 Ti; N to 1 Al (×2)"}, "top": {"eV_against_the_top_on_the_structures_mesh": 0.0, "parting_Ti1–C26_Å": 4.2, "bonded": "Ti to 2 Al and 2 Ti; N to 1 Al (×2); C to 1 Al"}, "after": {"eV_against_the_top_on_the_structures_mesh": -0.84, "parting_Ti1–C26_Å": 5.2, "bonded": "Ti to 4 Al and 1 Ti; N to 1 Al (×2); C to 1 Al (×3)"}}, "at_the_top": {"bonds_to_the_slab_Å": {"Ti1–Al(s)": [2.59, 2.65], "Ti1–Ti(s)": [2.78, 2.94], "N6–Al(s)": [2.17], "N15–Al(s)": [2.04], "C22–Al(s)": [2.21]}, "own_bonds_Å": {"Ti1–C2": 2.54, "Ti1–N6": 2.02, "C2–N6": 1.47, "N6–C7": 1.47, "Ti1–N15": 2.07, "C11–N15": 1.47, "N15–C16": 1.48, "C20–C22": 1.44, "C22–C24": 1.44, "C24–C26": 1.41, "C20–C28": 1.4, "C26–C28": 1.42}, "bader_charge_e": -1.28, "bader_charges_e": {"Ti1": 0.94, "C2": 0.26, "N6": -1.31, "C7": 0.32, "C11": 0.32, "N15": -1.34, "C16": 0.26, "C20": -0.1, "C22": -0.41, "C24": -0.16, "C26": -0.12, "C28": -0.06}, "work_function_eV": {"clean": 4.27, "with_it": 3.66}, "d_band_centre_of_the_bonded_atoms_when_clean_eV": 1.13, "largest_move_of_a_slab_atom_Å": 0.3, "wavenumbers_cm-1": "22 48 62 71 88 94 101 107 114 120 158 167 169 189 198 210 230 237 260 268 291 295 314 340 381 481 499 579 582 712 719 741 809 821 828 856 866 875 993 998 1024 1042 1053 1056 1059 1060 1099 1101 1111 1112 1114 1198 1205 1246 1322 1353 1363 1380 1390 1404 1408 1409 1411 1416 1422 1440 1441 1445 1455 1478 2743 2864 2868 2881 2886 2911 2930 2931 2942 2944 2965 3015 3085 3104 3121 3124 3138", "structure_Å": "Ti1 0.00 0.00 1.34; C2 0.09 -2.02 2.88; H3 0.03 -1.86 3.97; H4 0.23 -3.10 2.68; H5 1.04 -1.54 2.53; N6 -1.09 -1.47 2.20; C7 -2.30 -1.97 2.85; H8 -2.31 -3.08 2.86; H9 -3.19 -1.64 2.30; H10 -2.37 -1.61 3.89; C11 2.23 1.73 2.89; H12 2.15 1.21 3.86; H13 2.49 2.79 3.10; H14 3.07 1.29 2.33; N15 0.98 1.64 2.13; C16 -0.11 2.27 2.90; H17 -0.04 3.37 2.88; H18 -1.09 2.00 2.47; H19 -0.09 1.93 3.95; C20 -5.35 2.68 2.65; H21 -5.84 3.66 2.64; C22 -5.99 1.43 2.36; H23 -7.07 1.24 2.42; C24 -4.99 0.41 2.52; H25 -5.18 -0.66 2.49; C26 -3.78 1.05 2.84; H27 -2.83 0.55 3.05; C28 -4.00 2.44 2.91; H29 -3.25 3.21 3.10; Ti(s) -1.26 0.92 -1.15; Ti(s) 0.94 -0.59 -1.21; Al(s) -1.47 -1.72 0.08; Al(s) 1.12 2.08 0.14; Al(s) -5.91 1.85 0.19"}}, "notes": ["Whatever has over nine atoms other than H is in a wider cell than the rest. Each energy is taken against its own cell's clean slab."], "doubts": ["Some of these results are doubtful; see the notes after them."], "notes_on_the_results": {"doubts": ["Ti(N(CH3)2)2* has a moment, but r²SCAN+rVV10 would make the whole slab a magnet. So that method ran without spin, and its energy includes rev-vdW-DF2's change with spin, of -0.01 eV.", "Ti(N(CH3)2)2* has a moment in RPBE that differs from rev-vdW-DF2's by over 2 μB, so that energy may include the slab's own magnetism.", "On a rigid slab the saddle has no imaginary mode, so its lowest one is left out of the rates."]}, "run_times": ["a search for a fragment's poses with the learned potential PET-MAD (141 atoms): 1,614 s on 16 vCPUs (AMD EPYC).", "a search for a step's saddles with the learned potential PET-MAD (141 atoms): 4,481 s on 16 vCPUs (AMD EPYC).", "rev-vdW-DF2 search for a saddle and its ends in our DFT code, with the learned potential PET-MAD choosing the steps, 2 runs (141 atoms): 1,779 to 2,801 s each on 16 vCPUs (AMD EPYC, Intel Xeon).", "rev-vdW-DF2 relaxation of a slab in our DFT code (112 atoms): 58 s on 16 vCPUs (AMD EPYC).", "rev-vdW-DF2 single point on a slab in our DFT code, with a search for lower electronic states, 3 runs (112 to 141 atoms): 32 to 1,432 s each on 16 vCPUs (AMD EPYC, Intel Xeon).", "r²SCAN+rVV10 single point on a slab in our DFT code, with a search for lower electronic states, 2 runs (112 to 141 atoms): 96 to 227 s each on 16 vCPUs (AMD EPYC, Intel Xeon).", "optB88-vdW single point on a slab in our DFT code, with a search for lower electronic states, 2 runs (112 to 141 atoms): 53 to 69 s each on 16 vCPUs (AMD EPYC).", "RPBE single point on a slab in our DFT code, with a search for lower electronic states, 2 runs (112 to 141 atoms): 35 to 68 s each on 16 vCPUs (AMD EPYC, Intel Xeon).", "searches for saddles and their ends with a learned potential, and not DFT (141 atoms): 15 s on one shared H100.", "rev-vdW-DF2 force constants of an adsorbate by finite differences in our DFT code, 5 runs (141 atoms): 912 to 2,979 s each on 16 vCPUs (AMD EPYC, Intel Xeon)."]}